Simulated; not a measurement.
{"formula": "CaAu5Ga2", "space_group": "Immm", "property": "electric field gradients and quadrupole couplings", "method": {"name": "r²SCAN", "program": "dft", "known_error": "These runs use's own PAW data, which differ from the ground state's."}, "notes": ["The gradients are for atoms at rest. Vzz is the tensor's principal value of largest size. A coupling is the size of eQVzz/h, for the isotope's tabulated quadrupole moment Q (Stone, IAEA, INDC(NDS)-0833, 2021). A site's number counts its element's sites in the structure's order.", "Spin–orbit coupling is left out, which can move the gradients at and beside Au. In our tests it moved some heavy elements' by next to nothing, and Bi's in Bi₂Se₃ by over half."], "caution": "Some of these results are doubtful; see the notes after them.", "structure": {"cell": {"a": 4.095, "b": 7.145, "c": 10.787}, "sites": [["Ca", "2a", 0, 0, 0], ["Au", "2d", 0.5, 0, 0.5], ["Au", "8l", 0, 0.2066, 0.3655], ["Ga", "4j", 0.5, 0, 0.2577]], "relaxed_in": "r²SCAN", "starting_structure": "a calculated one from the Alexandria database"}, "values": {"sites": {"Ca": {"Vzz_1e21_V_per_m2": 1.77, "asymmetry": 0.54, "isotope": "43Ca", "quadrupole_coupling_size_MHz": 1.75, "highest_NQR_line_MHz": 0.363}, "Au1": {"Vzz_1e21_V_per_m2": -10.9, "asymmetry": 0.97, "Vzz_axis": "along c (towards a neighbouring Ga)", "isotope": "197Au", "quadrupole_coupling_size_MHz": 144, "highest_NQR_line_MHz": 82.5}, "Au2": {"Vzz_1e21_V_per_m2": -12.1, "asymmetry": 0.21, "Vzz_axis": "towards a neighbouring Ga", "isotope": "197Au", "quadrupole_coupling_size_MHz": 161, "highest_NQR_line_MHz": 80.9}, "Ga": {"Vzz_1e21_V_per_m2": 8.65, "asymmetry": 0.29, "isotope": "69Ga", "quadrupole_coupling_size_MHz": 35.8, "highest_NQR_line_MHz": 18.1}}}, "ground_state": {"method": "r²SCAN", "program": "dft", "energy_above_hull_meV_per_atom": 54, "magnetic_order": "none"}, "notes_on_the_results": {"notes": ["By Löwdin's projections in the DFT code, Au1's d orbitals hold 9.69 electrons, and dxy + dx²−y² − (dxz + dyz)/2 − dz² is +0.09, with z along the axis of Vzz; Au2's d orbitals hold 9.68 electrons, and dxy + dx²−y² − (dxz + dyz)/2 − dz² is +0.05, with z along the axis of Vzz. These counts move charge from anions to cations, so they compare only between sites with like neighbours, and to about 0.03 electron. A positive imbalance makes Vzz more positive, but uneven p orbitals, which aren't counted, often outweigh it.", "The gradient at Au1 and Au2 is less sure than the known error says. Those of linear gold(I) were 11 to 38% too small, and those of square-planar gold(III) up to 1.9 mm/s off, most of all where the measured one is near zero.", "At Ca and Ga, a coarser mesh of k-points may change the gradient by up to a quarter, or by 0.04 × 10²¹ V/m² where it is small.", "Where the asymmetry is near 1, Vzz's sign and axis say little."]}, "run_times": {"this_property": ["r²SCAN single point with electric field gradients (8 atoms, 2,400 k-points): 3.8 min on 4 vCPUs (Intel Xeon).", "r²SCAN single point with electric field gradients on a coarser k-mesh as a check (8 atoms, 1,296 k-points): 94 s on 4 vCPUs (Intel Xeon).", "r²SCAN single point (8 atoms, 540 k-points): 32 s on 4 vCPUs (AMD EPYC).", "Together these used 23 vCPU-minutes."]}}